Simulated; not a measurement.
{"material": "amorphous Si₇₈La₂₂ oxynitride with 16% N", "nominal_atomic_percent": {"La": 8.0, "N": 10.18, "O": 53.45, "Si": 28.36}, "how_its_cells_were_made": "The learned potential PET-MAD-S 1.6 cooled 6 melts of about 99 atoms (starting temperature 3700 to 4300 K) at 81 to 94 K/ps, with its pressure corrected to DFT's, to 45% of their starting temperature, and then to 300 K in a few ps. VASP, in r²SCAN+rVV10 without spin, then relaxed each glass's atoms and volume at 0 K. Springs kept the hot anions from pairing. So fast a quench leaves more disorder than a real glass has, and the composition may really crystallise or unmix.", "cells": 6, "density": {"method": "The volume that VASP's r²SCAN+rVV10 gave after the learned potential's quench.", "known_error": "It was 4% from the measured density (root mean square) in 45 oxide glasses and dense films.", "g_per_cm3": 3.51}, "thermal_conductivity": {"method": "Calculated by the harmonic theory of Allen and Feldman, in r²SCAN+rVV10 without spin, by our plane-wave PAW DFT code. That relaxed each cell's atoms again at its volume, to 0.003 eV/Å, and found its force constants by perturbation theory, at 500 eV and Γ. They were interpolated to 4×4×4 wavevectors, with the long-ranged forces of the Born charges. A mode's diffusivity sums its couplings to the others by the heat flux, and we gave that sum's delta function a Gaussian's standard deviation of 1.4 to 1.5 meV, which is four spacings of the lower half of the modes. The modes have Bose–Einstein statistics, and the structure is frozen at every temperature. Anharmonicity, the long free paths of sound waves, any electrons' heat and a film's interfaces are left out.", "known_error": "It usually reads low, and it failed its check on films. For about 55 bulk oxide glasses at room temperature, it gave a median 0.8 of the measured value, and 0.65 to 1.1 for eight in ten. About a quarter of those were measured as diffusivities, which we multiplied by our own heat capacities. For 19 oxide and nitride films the median was 0.8 too, but that range was 0.5 to 1.6, and it predicted the changes between one laboratory's films no better than assuming none. In–Zn and In–Ga–Zn oxides read 0.45 to 0.75, and no oxide of Hf or Zr could be checked. Other temperatures are nearly unchecked, and the cold values can be much lower still, as Si₃N₄'s was at 100 K.", "numerical_tests": "In tests on three to fourteen oxide cells each, other k-points, a higher cutoff or HSE06 moved the value at 300 K by under 2%. Twice the atoms moved Al₂O₃'s by 2%, and SiO₂'s by −1 ± 8%. VASP's force constants, with our own sum, agreed within 3% in two cells.", "at_300_k_w_per_m_k": 0.732, "its_standard_error_over_the_cells": 0.03, "by_cell_at_300_k_w_per_m_k": {"1": 0.758, "2": 0.734, "3": 0.628, "4": 0.724, "5": 0.834, "6": 0.716}, "thermal_diffusivity_at_300_k_mm2_per_s": 0.386, "by_temperature_w_per_m_k": {"100 K": 0.358, "150 K": 0.499, "200 K": 0.6, "250 K": 0.675, "300 K": 0.732, "400 K": 0.811, "500 K": 0.86, "600 K": 0.892}}, "minimum_thermal_conductivity": {"method": "Cahill and Pohl's formula, for comparison, with the speeds of sound from Voigt's averages of VASP's r²SCAN+rVV10 elastic constants. For those a learned potential proposed how the ions follow a strain.", "known_error": "For about 75 oxides and nitrides, the value at 300 K was a median 1.0 times the measured one, and 0.7 to 1.6 for eight in ten. Such cells' Young's moduli average about a fifth under the measured ones, so the speeds are probably a tenth low.", "longitudinal_and_transverse_speeds_km_per_s": [5.58, 3.11], "at_300_k_w_per_m_k": 1.0, "at_high_temperature_w_per_m_k": 1.1}, "thermodynamics": {"method": "Our harmonic sums over the same r²SCAN+rVV10 modes of our DFT code, at constant volume.", "known_error": "They weren't checked against measurements. They leave out anharmonicity, expansion, the glass transition and the configurational entropy.", "heat_capacity_j_per_g_k": {"100 K": 0.206, "150 K": 0.315, "200 K": 0.404, "250 K": 0.478, "300 K": 0.54, "400 K": 0.631, "500 K": 0.692, "600 K": 0.732}, "vibrational_entropy_at_300_k_j_per_k_and_mole_of_atoms": 15.8, "zero_point_energy_mev_per_atom": 95.0}, "vibrations": {"method": "Our sums over the same harmonic r²SCAN+rVV10 modes and Allen–Feldman diffusivities of our DFT code, with the cells pooled. A participation ratio is 1 where all atoms share a mode's energy equally.", "known_error": "They weren't checked against measurements. In four cells of various glasses, VASP's wavenumbers agreed within about 5 cm⁻¹ (root mean square). So small a cell describes the lowest band poorly, and overstates a localised mode's participation ratio.", "columns": ["per cent of the modes", "their mean diffusivity in mm²/s", "per cent of the conductivity at 300 K", "their mean participation ratio at Γ", "per cent of the infrared intensity at Γ, by the Born charges of every cell"], "by_wavenumber_per_cm": {"0 to 100": [7.4, 0.637, 19.0, 0.18, 0.6], "100 to 200": [13.6, 0.477, 25.5, 0.36, 2.7], "200 to 300": [12.7, 0.403, 18.7, 0.44, 3.4], "300 to 400": [12.4, 0.357, 14.5, 0.44, 4.9], "400 to 500": [11.9, 0.324, 11.0, 0.44, 10.5], "500 to 600": [6.7, 0.242, 3.9, 0.36, 4.4], "600 to 700": [5.1, 0.218, 2.1, 0.29, 3.6], "700 to 800": [5.9, 0.193, 1.8, 0.24, 5.9], "800 to 900": [5.1, 0.107, 0.6, 0.13, 12.9], "900 to 1000": [7.3, 0.158, 1.0, 0.16, 23.4], "1000 to 1100": [7.5, 0.227, 1.2, 0.18, 17.8], "1100 to 1200": [3.6, 0.229, 0.4, 0.11, 8.1], "1200 to 1300": [0.8, 0.131, 0.0, 0.04, 1.9], "1300 to 1400": [0.1, 0.018, 0.0, 0.02, 0.1]}}, "dielectric_response": {"method": "Perturbation theory in r²SCAN+rVV10 by our DFT code, on a shifted 2×2×2 mesh, with the ions' part from the harmonic modes at Γ. One soft mode can dominate that part in a cell, so these are medians over every cell.", "known_error": "These weren't themselves checked against measurements. In 356 oxide cells both constants were a median 2% above those of a method in VASP, whose static constant erred by about 25% against measured oxides. That one was 1.6 to 1.8 times too high for five of nine films with much La or Zr, and only 0.4 to 0.6 of the four highest measured constants, those of Nb₂O₅, SrTa₂O₆, LaLuO₃ and a bismuth borate.", "electronic_dielectric_constant": 2.95, "static_dielectric_constant": 8.57, "mean_born_charges_e": {"La": 3.92, "N": -2.21, "O": -1.89, "Si": 3.24}}, "run_times": ["r²SCAN+rVV10 relaxation, perturbation theory with a field and Allen–Feldman sums in our DFT code, 6 runs (99 atoms): 409 to 529 s each on 16 vCPUs (AMD EPYC)."]}